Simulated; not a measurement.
{"fragment": "RhCl3", "formula": "RhCl3", "covered_by": "Rh*, 32 in the cell, or 20.2 a nm²", "face": "MnP-type RhSi(011)", "about": "Part of a network of reactions for the thermal atomic layer deposition of RhSi on itself. The slab was cut from the crystal at rev-vdW-DF2's lattice (a = 5.570, b = 3.107, c = 6.393 Å), and is 7.0 Å thick, with its lowest 50% of atoms held and Si outermost. In rev-vdW-DF2 it had the lowest surface energy of 38 endings of 9 low-index faces that aren't polar, each in its smallest cell, at chemical potentials midway between those of the film's equilibria with its two neighbouring solids. In rev-vdW-DF2's tests of this slab with Cl, CO and an adatom, a finer k-mesh than the energies' moved an energy of adsorption by up to 0.02 eV (1.2%), and more held layers by 0.05 eV (3.8%), where the percentages are of those energies' mean size. The film is taken to be this form of the crystal, though it may grow in another, or be amorphous.", "method": "Plane-wave PAW DFT in our DFT code. rev-vdW-DF2 made the structures and vibrations, from starts that learned potentials proposed, and r²SCAN+rVV10, optB88-vdW and RPBE are single points on those structures. optB88-vdW is close kin to rev-vdW-DF2, so their agreement shows little. RPBE has no dispersion, so it binds large fragments too weakly, to the slab and to each other. A star marks what is adsorbed. Energies are electronic, with no zero-point energy unless they say so. PET-MAD ran with D3 dispersion. The slab is Rh48Si48, with its lowest 48 atoms held, in a cell of 1.58 nm² by 25 Å, with a dipole correction. Its k-mesh is 2×2 shifted for structures and 2×2 shifted for energies, which are extrapolated from a Gaussian smearing of 0.2 eV. Each energy had a search for lower electronic states. rev-vdW-DF2's also tested for a magnet, and the other methods have spin only where it found one. In a bond or a structure the slab's atoms are marked (s) and the layer's (l), and z is from the slab's highest atom under the layer alone. Atoms count as bonded within 1.22 times the sum of their covalent radii plus 0.1 Å, and hollows of different stacking aren't told apart. Wavenumbers are with the slab held still, so by the reduced mass the stretch of a bond to one of its atoms is too low, by up to about half where that atom is much the lighter. The layer is held still too, so the stretch of a heavy atom's bond to one of its light atoms can be several times too low. The layer serves as the surface. Its atoms stay near their places in the lowest arrangement found in which all touch the slab, and none of the slab's moves by over about 1.8 Å. Each energy is taken against that layer alone. Whatever the equation names is added to the whole layer. Whether such a layer would form, or last at a process's temperature, isn't tested here.", "the_layer_alone_in_rev-vdW-DF2": {"copies_by_their_bonds": {"Rh to 4 Rh and 2 Si": 8, "Rh to 1 Rh and 2 Si": 8, "Rh to 1 Si": 8, "Rh to 1 Rh and 1 Si": 8}, "contacts_of_bonding_length_between_copies": {"Rh–Rh": 96}, "it_rebuilds_the_face": "It moves atoms of the slab by up to about 0.8 Å."}, "known_errors": ["Against 9 binding energies of H, O and small molecules on Ru, Rh and Ir, derived from measurements, the mean absolute error was 0.33 eV (29% of the mean size) in rev-vdW-DF2, 0.49 (43%) in r²SCAN+rVV10, 0.33 (29%) in optB88-vdW and 0.29 (25%) in RPBE. In rev-vdW-DF2, all of them were too strong. RPBE's error is mostly that of NH₃ and two alkanes, which it binds too weakly or not at all. In rev-vdW-DF2, 7 differences between them of over 0.2 eV (0.61 on average) were 25% off, and 100% had the right sign. So rev-vdW-DF2 missed our pass mark (0.2 eV and 25%, with differences under 50% off and 85% right in sign). Trends between faces are barely tested. No measured case had a halogen, a precursor or a large ligand, or was on Mo or a compound.", "In all 26 whole reactions that were checked against tabulated enthalpies (of metal halides, carbonyls and RuO₄), all four methods put the way from the gaseous precursor to the film too far uphill, by a mean 1.6 to 1.9 eV a molecule (47% to 57% of the mean size). Their spread doesn't show this error, and how it's shared among the steps is unknown.", "That check is of clean faces. Among spectators only two values were checked, water's binding among O on Ru and CO's barrier to burning among O on Rh (with 0.44 of a layer, against the measured 0.5), and the mean absolute error was 0.18 eV (20% of the mean size) in rev-vdW-DF2, 0.33 (37%) in r²SCAN+rVV10, 0.18 (21%) in optB88-vdW and 0.27 (30%) in RPBE. These are too few for a pass.", "A lower arrangement may exist. A fragment that is no step's reactant has seldom had such a start.", "Of 161 random states and tops on covered faces, a search twice as long from another seed found one lower by over 0.1 eV for 29 (18%), by 1.12 eV at most, and only a higher one for 25. It found one for 1 of the 2 that had none.", "In 14 random cases with no spin in the narrower cells, VASP's r²SCAN+rVV10 gave the saddles' heights over their two ends within 0.008 eV of this program's on average (1.0% of their mean size), and 0.04 eV at worst."], "search": "The learned potential PET-MAD relaxed 112 starts, and then 64 changes to the lowest. The starts brought the free molecule down onto the layer, and as that could bond its centre to the surface, 48 more were docked. Another learned potential relaxed the lowest again, with more starts. DFT relaxed 6 of the proposed structures. The given state is from one that was taken from the path of a step.", "reaction": "RhCl3(g) → RhCl3*", "its_energy_eV": {"covered": {"rev-vdW-DF2": -6.23, "r²SCAN+rVV10": -6.79, "optB88-vdW": -6.11, "RPBE": -4.22, "range": "2.57 eV, 44% of their mean size (0.68 eV without RPBE)", "signs": "agree"}}, "in_rev-vdW-DF2": {"bonded": "Rh to 5 Rh; Cl to 1 Rh; Cl to 2 Rh (×2)", "bonds_to_the_slab_Å": {"Rh1–Rh(l)": [2.53, 2.57, 2.66, 2.84, 2.9], "Cl2–Rh(l)": [2.31], "Cl3–Rh(l)": [2.48, 2.48], "Cl4–Rh(l)": [2.4, 2.41]}, "own_bonds_Å": {"Rh1–Cl2": 2.43, "Rh1–Cl3": 2.52, "Rh1–Cl4": 2.52}, "bader_charge_e": -0.86, "bader_charges_e": {"Rh1": 0.33, "Cl2": -0.4, "Cl3": -0.4, "Cl4": -0.39}, "work_function_eV": {"the_layer_alone": 5.11, "with_it": 5.23}, "wavenumbers_cm-1": "70 90 99 112 117 137 144 162 189 204 226 244", "structure_Å": "Rh1 0.00 0.00 2.99; Cl2 1.86 -0.75 4.36; Cl3 -1.43 -1.93 3.73; Cl4 -0.36 2.35 3.83; Rh(l) 0.59 -1.68 1.19; Rh(l) -2.31 -0.95 1.63; Rh(l) -0.48 0.61 0.19; Rh(l) 1.88 0.68 1.38; Rh(l) -2.14 1.48 2.47; Rh(l) 2.95 -1.56 2.49; Rh(l) -0.26 -3.74 2.50; Rh(l) -0.05 2.92 1.51"}, "notes": ["So that value says nothing of the layer's effect, and isn't given."], "doubts": ["Some of these results are doubtful; see the notes after them."], "notes_on_the_results": {"doubts": ["In rev-vdW-DF2 2 of 6 starts of RhCl3* didn't stay as they were. The lowest of those became RhCl2* + Cl*, 0.09 eV below the given state, which may be short-lived.", "On PET-MAD 81 of 112 starts of RhCl3* broke up, so it may split as it lands. Its state is only the lowest that stayed whole."]}, "run_times": ["a search for a fragment's layers with the learned potential PET-MAD (132 atoms): 3,037 s on 16 vCPUs (AMD EPYC).", "anneals by molecular dynamics, and relaxations with a learned potential, and not DFT (128 atoms): 124 s on one shared H100.", "relaxations with a learned potential, and not DFT, 2 runs (128 to 132 atoms): 2 to 24 s each on one shared H100.", "rev-vdW-DF2 relaxation of a slab in our DFT code, 11 runs (128 to 132 atoms): 173 to 1,231 s each on 16 vCPUs (AMD EPYC, Intel Xeon).", "rev-vdW-DF2 single point on a slab in our DFT code, with a search for lower electronic states, 4 runs (128 to 132 atoms): 186 to 1,178 s each on 16 vCPUs (AMD EPYC, Intel Xeon).", "a search for a fragment's poses with the learned potential PET-MAD (132 atoms): 1,383 s on 16 vCPUs (Intel Xeon).", "r²SCAN+rVV10 single point on a slab in our DFT code, with a search for lower electronic states, 2 runs (128 to 132 atoms): 221 to 271 s each on 16 vCPUs (AMD EPYC, Intel Xeon).", "optB88-vdW single point on a slab in our DFT code, with a search for lower electronic states, 2 runs (128 to 132 atoms): 86 to 165 s each on 16 vCPUs (Intel Xeon).", "RPBE single point on a slab in our DFT code, with a search for lower electronic states, 2 runs (128 to 132 atoms): 57 to 82 s each on 16 vCPUs (Intel Xeon).", "rev-vdW-DF2 force constants of an adsorbate by finite differences in our DFT code (132 atoms): 2,519 s on 16 vCPUs (Intel Xeon)."]}